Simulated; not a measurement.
{"step": "SiBrI3* → SiBrI2* + I*", "face": "ZrSi₂(021)", "about": "Part of a network of reactions for the thermal atomic layer deposition of ZrSi2 on itself. The slab was cut from the crystal at rev-vdW-DF2's lattice (a = 3.698, b = 14.789, c = 3.674 Å), and is 8.9 Å thick, with its lowest 56% of atoms held and Si outermost. In rev-vdW-DF2 it had the lowest surface energy, by only 2.8%, of 36 endings of 9 low-index faces that aren't polar, each in its smallest cell, at chemical potentials midway between those of the film's equilibria with its two neighbouring solids. In rev-vdW-DF2's tests of this slab with Cl, CO and an adatom, a finer k-mesh than the energies' moved an energy of adsorption by up to 0.02 eV (1.3%), a wider cell (where the site was the same) by 0.03 eV (2.3%), and more held layers by 0.10 eV (7.1%), where the percentages are of those energies' mean size. By rev-vdW-DF2's static energies this ending would take up more Si even at the film's Si-poor limit, so a lone fragment here binds to a face that would probably be partly covered.", "method": "Plane-wave PAW DFT in our DFT code. rev-vdW-DF2 made the structures and vibrations, from starts that learned potentials proposed, and r²SCAN+rVV10, optB88-vdW and RPBE are single points on those structures. optB88-vdW is close kin to rev-vdW-DF2, so their agreement shows little, and RPBE has no dispersion, so it binds large fragments too weakly. A star marks what is adsorbed. Each fragment is alone in its cell on a clean face, where a film that grows is crowded and rough. Energies are electronic, with no zero-point energy unless they say so. The slab is Zr18Si36, with its lowest 30 atoms held, in a cell of 0.92 nm² by 27.5 Å, with a dipole correction. Its k-mesh is 2×2 shifted for structures and 3×3 for energies, which are extrapolated from a Gaussian smearing of 0.2 eV. Each energy had a search for lower electronic states. rev-vdW-DF2's also tested for a magnet, and the other methods have spin only where it found one. Wavenumbers are with the slab held still, so by the reduced mass the stretch of a bond to one of its atoms is too low, by up to about half where that atom is much the lighter. Reactants and products are each at their lowest found, and apart, from runs that aren't among those timed here. For a metal complex that any cycle doses, a whole silane, H2, O2, O3 and N2O, that is only among the forms in which it lands from the gas. Free molecules and solids were relaxed in rev-vdW-DF2 too, in cells and meshes of their own, and each method has one cutoff for them and the slab. Atoms count as bonded within 1.22 times the sum of their covalent radii plus 0.1 Å, and hollows of different stacking aren't told apart.", "search": "The learned potential PET-MAD began 18 scans and 40 guesses with the bonds half made, and refined the lowest, which it also tried at 24 other places. Another learned potential climbed from 32 copies of the lowest tops. DFT tried 4 of the lowest paths, and a lower one may exist. Moves between sites and conformers are taken to be faster than the step. One calculator jumped between all these structures, which is the likely cause of any warning on its trajectory's energy.", "known_errors": ["Against 15 barriers of small molecules on Ru, Rh, Ir and NiAl, derived from measurements (three are those of functionals that match molecular beams, one of them RPBE), the mean absolute error was 0.41 eV (46% of the mean size) in rev-vdW-DF2, 0.50 (55%) in r²SCAN+rVV10, 0.35 (39%) in optB88-vdW and 0.16 (18%) in RPBE. On average rev-vdW-DF2 put the 7 from the gas 0.56 eV (77%) too low, the 5 splittings on the surface 0.29 eV (31%) too low and the 3 recombinations 0.28 eV (22%) too high. In rev-vdW-DF2, 29 differences between them of over 0.2 eV (0.87 on average) were 58% off, and 86% had the right sign. So rev-vdW-DF2 missed our pass mark (0.2 eV and 25%, with differences under 50% off and 85% right in sign). RPBE met it. Trends between faces are barely tested. No measured case had a halogen, a precursor or a large ligand, or was on Mo or a silicide.", "A random 162 steps were searched again on PET-MAD alone, about three times as hard and from another seed. In rev-vdW-DF2 its top was over 0.1 eV lower (about 14% of a typical barrier) in 24, and that much higher in 11. Only 10 of the lower ones were converged saddles that lead to the products, and those were at most 0.5 eV lower.", "As a test of the program alone, VASP made r²SCAN+rVV10 single points on the same structures for 1099 steps of smaller fragments without spin. Its barriers differed from our DFT code's by a mean 0.004 eV (0.6% of their mean size), and by at most 0.03."], "outcome": "On the lowest proposed path DFT found no saddle, and its start relaxed straight to the products. The top is no stationary point: DFT relaxed it with its reacting coordinates held where PET-MAD's path was highest, and with springs on any other bond within the adsorbate that was about to part.", "top_above_the_reactants_eV": {"rev-vdW-DF2": -0.01, "r²SCAN+rVV10": -0.12, "optB88-vdW": -0.07, "RPBE": -0.37, "range": "0.36 eV, 253% of their mean size (0.11 eV without RPBE)"}, "top_above_the_free_molecule_eV": {"rev-vdW-DF2": -0.98, "r²SCAN+rVV10": -0.82, "optB88-vdW": -1.07, "RPBE": 0.23, "range": "1.30 eV, 168% of their mean size (0.25 eV without RPBE)", "signs": "differ, but only by RPBE's"}, "reaction_energy_eV": {"rev-vdW-DF2": -1.75, "r²SCAN+rVV10": -2.12, "optB88-vdW": -1.7, "RPBE": -1.67, "range": "0.45 eV, 25% of their mean size (0.42 eV without RPBE)", "signs": "agree"}, "rates": {"about": "By transition-state theory, at kT/h over the highest in free energy of the top and the two sides, with no tunnelling, diffusion or count of equivalent paths. Where two fragments meet, a constant is per site, and is to be multiplied by both coverages. The adsorbate's atoms vibrate harmonically on a rigid slab, with imaginary modes and those under 50 cm⁻¹ raised to that, which understates the entropy of what is loosely bound.", "°C": [200, 300, 400], "forward": {"rev-vdW-DF2_zero_point_change_to_the_top_eV": 0.0, "rev-vdW-DF2_prefactor_over_the_top_at_300_°C_per_s": "7.7e+11", "log10_rate_constant_per_s": {"rev-vdW-DF2": [11.9, 11.9, 11.9], "r²SCAN+rVV10": [13.0, 12.9, 12.7], "optB88-vdW": [12.6, 12.5, 12.4], "RPBE": [13.0, 13.1, 13.1], "range": [1.1, 1.2, 1.2], "range_without_RPBE": [1.1, 1.0, 0.8]}}, "backward": {"rev-vdW-DF2_zero_point_change_to_the_top_eV": -0.01, "rev-vdW-DF2_prefactor_over_the_top_at_300_°C_per_s": "3.1e+12", "log10_rate_constant_per_s": {"rev-vdW-DF2": [-6.0, -2.8, -0.5], "r²SCAN+rVV10": [-8.8, -5.0, -2.4], "optB88-vdW": [-4.7, -1.7, 0.4], "RPBE": [-4.1, -0.9, 1.3], "range": [4.7, 4.1, 3.7], "range_without_RPBE": [4.1, 3.3, 2.8]}}, "from_the_gas": {"about": "Of an ideal gas that is trapped at every collision, and then either leaves or takes this step, on 15 sites a nm².", "collisions_per_site_and_s_at_10_Pa": [3700.0, 3300.0, 3100.0], "log10_chance_per_collision": {"rev-vdW-DF2": [0.0, 0.0, 0.0], "r²SCAN+rVV10": [0.0, 0.0, 0.0], "optB88-vdW": [0.0, 0.0, 0.0], "RPBE": [-10.7, -9.3, -8.2], "range": [10.7, 9.3, 8.2], "range_without_RPBE": [0.0, 0.0, 0.0]}}}, "in_rev-vdW-DF2": {"apart": {"SiBrI3*": "I to 1 Zr (×3)", "SiBrI2*": "Si to 1 Si; I to 1 Zr (×2)", "I*": "I to 1 Si and 1 Zr"}, "along_the_path": {"top": {"eV_against_the_top_on_the_structures_mesh": 0.0, "parting_Si2–I3_Å": 2.78, "bonded": "I to 1 Si and 1 Zr"}, "after": {"eV_against_the_top_on_the_structures_mesh": -1.28, "parting_Si2–I3_Å": 4.45, "bonded": "Si to 1 Si; I to 1 Si and 1 Zr; I to 1 Zr"}}, "at_the_top": {"bonds_to_the_slab_Å": {"I3–Si(s)": [2.84], "I3–Zr(s)": [2.97]}, "own_bonds_Å": {"Br1–Si2": 2.25, "Si2–I3": 2.78, "Si2–I4": 2.51, "Si2–I5": 2.6}, "bader_charge_e": -0.38, "bader_charges_e": {"Br1": -0.61, "Si2": 1.22, "I3": -0.26, "I4": -0.39, "I5": -0.34}, "work_function_eV": {"clean": 4.95, "with_it": 5.21}, "d_band_centre_of_the_bonded_atoms_when_clean_eV": 1.3, "largest_move_of_a_slab_atom_Å": 0.18, "wavenumbers_cm-1": "21i 12 15 21 36 37 52 61 64 74 105 112 282 322 398", "structure_Å": "Br1 0.00 0.00 5.45; Si2 -0.71 -0.49 3.37; I3 1.41 -1.25 1.74; I4 -2.31 -2.42 3.55; I5 -2.10 1.55 2.57; Zr(s) 0.58 -0.57 -1.03; Si(s) 2.90 -2.11 -0.52"}}, "notes": ["SiBrI3* is taken as it lands from the gas, with no full bond from its Si to the slab. A form with one may be much lower, and may be the one in which it lands on another face.", "In RPBE the reactant lies above the free molecule at this structure, so that method's rates here mean little.", "In r²SCAN+rVV10, optB88-vdW, RPBE the top lies below the reactants or the products, so the barrier is only the rise to the higher of those."], "run_times": ["a search for a fragment's poses with the learned potential PET-MAD (59 atoms): 507 s on 16 vCPUs (Intel Xeon).", "a search for a step's saddles with the learned potential PET-MAD (59 atoms): 1,147 s on 16 vCPUs (Intel Xeon).", "rev-vdW-DF2 search for a saddle and its ends in our DFT code, with the learned potential PET-MAD choosing the steps, 2 runs (59 atoms): 112 to 493 s each on 16 vCPUs (AMD EPYC).", "rev-vdW-DF2 relaxation of a slab in our DFT code (54 atoms): 18 s on 16 vCPUs (AMD EPYC).", "rev-vdW-DF2 single point on a slab in our DFT code, with a search for lower electronic states, 3 runs (54 to 59 atoms): 10 to 330 s each on 16 vCPUs (AMD EPYC, Intel Xeon).", "r²SCAN+rVV10 single point on a slab in our DFT code, with a search for lower electronic states, 2 runs (54 to 59 atoms): 227 to 273 s each on 16 vCPUs (Intel Xeon).", "optB88-vdW single point on a slab in our DFT code, with a search for lower electronic states, 2 runs (54 to 59 atoms): 40 to 75 s each on 16 vCPUs (Intel Xeon).", "RPBE single point on a slab in our DFT code, with a search for lower electronic states, 2 runs (54 to 59 atoms): 42 to 69 s each on 16 vCPUs (Intel Xeon).", "searches for saddles and their ends with a learned potential, and not DFT (59 atoms): 27 s on one shared H100.", "rev-vdW-DF2 force constants of an adsorbate by finite differences in our DFT code (59 atoms): 565 s on 16 vCPUs (Intel Xeon)."]}